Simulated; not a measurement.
{"formula": "Sr4CmTi5O15", "space_group": "C2/m", "property": "Bader charges", "method": {"name": "r²SCAN+U (U = 1.4 eV on Ti), with Bader's analysis of the density", "program": "our DFT code", "known_error": "In our tests on over 100 crystals, our DFT code's and VASP's mean charges of an element differed by 0.01 e in the median, and by about 0.3 e at most, in perchlorates, where our DFT code's match a calculation with all the electrons."}, "notes": ["A Bader charge is not an oxidation state: in a salt it's usually smaller, and in an alloy it also counts how the atoms share the space.", "Our own script averages the atoms' charges, and gives any maximum of the density on a bond between two like atoms of a non-metal or metalloid to those atoms.", "Electrons between the atoms, as in an electride, count as an atom's unless the density has a maximum there.", "The values leave out spin–orbit coupling.", "The remaining notes are on the crystal's structure and ground state.", "Nearly all the compounds of Cm from which the hull is built are copies of like elements' compounds, so a missing competing phase is likelier than usual.", "r²SCAN+U can choose the wrong magnetic order, or give one to a crystal that really has none."], "caution": "The crystal's structure or ground state is in some doubt; see the notes after the results.", "structure": {"cell": {"a": 16.578, "b": 5.532, "c": 6.77, "beta": 105.74}, "sites": [["Sr", "4i", 0.1997, 0, 0.8002], ["Sr", "4i", 0.3995, 0, 0.6002], ["Cm", "2a", 0, 0, 0], ["Ti", "2c", 0, 0, 0.5], ["Ti", "4i", 0.2001, 0, 0.3017], ["Ti", "4i", 0.3999, 0, 0.0991], ["O", "2b", 0, 0.5, 0], ["O", "4f", 0.25, 0.25, 0.5], ["O", "4i", 0.0991, 0, 0.3988], ["O", "4i", 0.2988, 0, 0.1939], ["O", "8j", 0.0483, 0.2463, 0.706], ["O", "8j", 0.1451, 0.2453, 0.1]], "relaxed_in": "r²SCAN+U (U = 1.4 eV on Ti)", "starting_structure": "a guess, made by putting other elements into another crystal's structure, with its cell estimated from like compounds, by learned potentials and a fit to DFT's volumes"}, "values": {"mean_charges_e": {"Sr": 1.63, "Cm": 2.15, "Ti": 2.32, "O": -1.35}, "mean_basin_volumes_Å3": {"Sr": 15.6, "Cm": 17.0, "Ti": 6.7, "O": 12.4}}, "ground_state": {"method": "r²SCAN+U", "program": "our DFT code", "energy_above_hull_meV_per_atom": 14, "magnetic_order": "ferromagnetic"}, "notes_on_the_results": {"notes": ["The remaining notes are on the crystal's structure and ground state.", "The ground state's Fermi level lies about 0.4 eV above a gap of about 2.4 eV, with 1 electron between them for every 25 atoms. A functional without exact exchange, or a high symmetry, can spread out a carrier that the real crystal traps.", "The crystal comes out as a metal with its U, which suits insulators: a U favours moments, and an order of charges or orbitals that would open a gap can be missed."]}, "run_times": {"this_property": ["Our DFT code, r²SCAN+U single point with Bader charges (25 atoms, 384 k-points, spin-polarised): 2.5 min on 16 vCPUs (Intel Xeon)."]}}